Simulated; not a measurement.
{"formula": "KCuCl4", "space_group": "P2_1/c", "property": "refractive index and optical absorption", "method": {"name": "r²SCAN+rVV10 by independent particles, moved to HSE06's gap, without excitons, local fields, phonons or spin–orbit coupling", "program": "dft", "known_error": "In our tests on 54 crystals with direct gaps over 1.2 eV, it missed the refractive index measured below the gap by 3% on average, while Abbe numbers were about a quarter too high, and absorption near the edge was often only half the measured."}, "notes": ["The onsets share the error of HSE06's gap. In our one test on a compound with trivalent Cu, Ag or Au, the mixed-valent AgO, HSE06's gap was a few tenths of an eV narrower than the measured one, though it often overstates other metals' gaps between d levels."], "caution": "Some of these results are doubtful; see the notes after them.", "structure": {"cell": {"a": 6.726, "b": 5.582, "c": 9.234, "beta": 120.4}, "sites": [["K", "2a", 0, 0, 0], ["Cu", "2d", 0.5, 0, 0.5], ["Cl", "4e", 0.1304, 0.016, 0.3839], ["Cl", "4e", 0.4645, 0.7057, 0.3337]], "relaxed_in": "r²SCAN+rVV10", "starting_structure": "a calculated one from the Alexandria database"}, "values": {"refractive_index_at_long_wavelengths": 2.18, "electronic_permittivity": 4.74, "refractive_index_at_589_nm": 3.23, "refractive_index_at_589_nm_by_polarisation": {"at 4° from c": 2.78, "along b": 3.2, "nearly perpendicular to the bc plane": 3.66}, "birefringence_at_long_wavelengths": 0.239, "birefringence_at_589_nm": 0.879, "abbe_number": null, "onset_of_direct_absorption_at_1_per_μm_eV": 2.01, "onset_above_band_gap_eV": 0.07, "onset_of_direct_absorption_at_10_per_μm_eV": 2.12, "direct_absorption_at_589_nm_per_μm": 8.1, "efficiency_of_an_ideal_solar_cell_0.5_μm_thick_by_direct_absorption_percent": 21.9}, "ground_state": {"method": "r²SCAN+rVV10", "program": "dft", "energy_above_hull_meV_per_atom": 28, "magnetic_order": "none"}, "notes_on_the_results": {"notes": ["Every transition is moved up by 0.94 eV, which makes the least direct gap 1.97 eV, as in HSE06. The band gap in HSE06 is 1.93 eV, and without phonons nothing is absorbed between the two.", "The transition across r²SCAN+rVV10's least direct gap, at Γ, is forbidden or nearly so: its Kane energy 2|p|²/m is under 0.01 eV. The first transition at that point whose mean Kane energy is 1 eV or more lies 2.48 eV higher.", "The polarisations' onsets lie close together: their spread, from where one reaches 1 per μm to where all do, is 0.05 eV.", "Up to 9 eV, the mean ε₂, smoothed by 0.1 eV, has peaks of 7.6 at 2.4 eV, 2.1 at 3.8 eV and 5.5 at 4.8 eV.", "Light of 589 nm lies above the direct gap, so the index there is the real part of a complex one, which we haven't tested and which can change fast with the wavelength. The mean index doesn't rise from 656 nm to 486, where it is 2.69 and 2.38, so it has no Abbe number.", "Sunlight (AM1.5G) offers 16.2 mA/cm² above the band gap of 1.93 eV, of which a film 500 nm thick on a mirror, with no reflection at its front, absorbs 14.6. With only the radiative loss of a perfect absorber with that gap, a film's efficiency would be 21.9%.", "If this gap lies between the filled and the empty d levels of Cu, HSE06 may overstate it, since in pyrite it sets such levels over 1 eV farther apart than GW does (Zhang and Jiang, 2021, Front. Chem. 9, 747972). The onsets would then be too high, and the index too low.", "In hindsight, the test on AgO probably shows no error of HSE06's.", "The remaining notes are on the crystal's structure and ground state.", "At its size, the gap in r²SCAN+rVV10 is typically 20 to 40% too narrow, by our tests, and can be under half the real one."]}, "run_times": {"this_property": ["HSE06 single point with band energies (12 atoms, 48 k-points, bands at 8 k-points): 32 s on 16 vCPUs (Intel Xeon).", "r²SCAN+rVV10 single point with independent-particle optics (12 atoms, 60 k-points, 30-point k-mesh for the optics, 111 bands, k·p interpolation between the k-points): 69 s on 4 vCPUs (Intel Xeon).", "r²SCAN+rVV10 single point with independent-particle optics (12 atoms, 60 k-points, 1 k-point for the optics, 19 empty bands): 50 s on 4 vCPUs (Intel Xeon).", "Together these used 16 vCPU-minutes."]}}